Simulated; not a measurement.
{"formula": "C16H16Cl2O2Sn", "space_group": "Cc", "property": "Mössbauer parameters", "of": {"nucleus": "119Sn"}, "method": {"name": "r²SCAN+rVV10", "program": "dft", "known_error": "In our tests its isomer shifts missed 27 measured ones by 0.12 mm/s on average, and its splittings were typically a quarter off, and too large for tin(II)."}, "notes": ["The parameters are for atoms at rest. Velocities are for the γ ray of 23.87 keV. The splitting has the sign of eQVzz, for the excited level's tabulated quadrupole moment Q of −132 mb (Stone, IAEA, INDC(NDS)-0833, 2021).", "The isomer shift is against CaSnO₃ or SnO₂, from the density at the nucleus by a straight line that is fitted to the measured shifts of 27 sites. How well it ranks similar crystals hasn't been tested.", "Spin–orbit coupling is left out, which can move the gradients at and beside Sn. In our tests it moved some heavy elements' by next to nothing, and Bi's in Bi₂Se₃ by over half.", "The remaining notes are on the crystal's structure and ground state.", "The gap in r²SCAN+rVV10 is typically 20 to 30% too narrow, by our tests."], "structure": {"cell": {"a": 12.336, "b": 11.811, "c": 11.208, "beta": 92.93}, "sites": [["Sn", "4a", -0.0011, 0.0446, -0.001], ["H", "4a", 0.0022, 0.4672, 0.7009], ["H", "4a", 0.1018, 0.1293, 0.6934], ["H", "4a", 0.1491, 0.1864, 0.4002], ["H", "4a", 0.1459, 0.266, 0.9851], ["H", "4a", 0.1463, 0.4373, 0.859], ["H", "4a", 0.1842, 0.4861, 0.5888], ["H", "4a", 0.2311, 0.0639, 0.9069], ["H", "4a", 0.2559, 0.3683, 0.538], ["H", "4a", 0.2827, 0.2108, 0.7389], ["H", "4a", 0.2927, 0.4282, 0.678], ["H", "4a", 0.3136, 0.4449, 0.9391], ["H", "4a", 0.3575, 0.3944, 0.0808], ["H", "4a", 0.3561, 0.1745, 0.1682], ["H", "4a", 0.3591, 0.3501, 0.2882], ["H", "4a", 0.4114, 0.019, 0.4537], ["H", "4a", 0.4376, 0.1575, 0.6181], ["C", "4a", 0.0029, 0.1948, 0.8944], ["C", "4a", 0.0026, 0.3909, 0.7545], ["C", "4a", 0.0258, 0.136, 0.2654], ["C", "4a", 0.0836, 0.2255, 0.3458], ["C", "4a", 0.0834, 0.2768, 0.9141], ["C", "4a", 0.0837, 0.3738, 0.8435], ["C", "4a", 0.1535, 0.0258, 0.5476], ["C", "4a", 0.1692, 0.1035, 0.6411], ["C", "4a", 0.2418, 0.0048, 0.9809], ["C", "4a", 0.2715, 0.1498, 0.6669], ["C", "4a", 0.2652, 0.4484, 0.5863], ["C", "4a", 0.3438, 0.0419, 0.5068], ["C", "4a", 0.3435, 0.4713, 0.0283], ["C", "4a", 0.3586, 0.1196, 0.5995], ["C", "4a", 0.4208, 0.189, 0.2359], ["C", "4a", 0.4221, 0.2872, 0.3046], ["O", "4a", 0.0131, 0.1596, 0.1566], ["O", "4a", 0.4962, 0.4532, 0.8136], ["Cl", "4a", 0.1406, 0.3365, 0.263], ["Cl", "4a", 0.4891, 0.2206, 0.9467]], "relaxed_in": "r²SCAN+rVV10", "starting_structure": "a measured one from the Crystallography Open Database"}, "values": {"sites": {"Sn": {"isomer_shift_mm_per_s": 1.43, "quadrupole_splitting_mm_per_s": -4.23, "Vzz_1e21_V_per_m2": 50.9, "asymmetry": 0.12, "Vzz_axis": "towards a neighbouring O"}}}, "ground_state": {"method": "r²SCAN+rVV10", "program": "dft", "energy_above_hull_meV_per_atom": 239, "magnetic_order": "none"}, "notes_on_the_results": {"notes": ["By Löwdin's projections, Sn's valence shell holds 1.07 s and 1.69 p electrons, of which the p orbital along the axis of Vzz holds 0.38 electrons, and the two across it 0.65 each on average. These counts move charge from anions to cations, so they compare only between sites with like neighbours, and to about 0.03 electron. In our tests such counts followed large changes of a gradient, but not always those of about 10%. In a few test crystals an s electron was worth about +3.6 mm/s of shift, and a p electron −0.4."]}, "run_times": {"this_property": ["r²SCAN+rVV10 single point with electric field gradients (74 atoms, 60 k-points): 39 s on 16 vCPUs (AMD EPYC).", "r²SCAN+rVV10 single point (74 atoms, 60 k-points): 94 s on 16 vCPUs (AMD EPYC).", "Together these used 35 vCPU-minutes."]}}